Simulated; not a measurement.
{"formula": "Pt2CoGe", "space_group": "Fmmm", "property": "magnetic ground state among collinear orders", "method": {"name": "r²SCAN", "program": "dft", "known_error": "On metals of V to Ni other than oxides and halides in our tests, it told rightly whether a magnet has a net moment or is an antiferromagnet in 82 of 96, made strong magnets' net moments 14% too large on average, and gave moments to 13 of 22 that have no magnetic order. Its competing phases and elements may have used any of our builds. Put on one zero, their energies agreed within 0.13 meV per atom in nine of ten, but about one magnetic run in fifty ended in another state."}, "notes": ["The moments are spins alone, and a site's is that within a sphere whose radius is about 0.4 of its atom's shortest bond.", "The values with spin–orbit coupling rest on a further run, with no atom moved and the spins started along c. All the others leave it out.", "r²SCAN puts the magnetic metals Cr, Fe and Co too low in energy beside many of their compounds, so one that has been made can seem unstable, most of all where that element is among its competing phases.", "Plain r²SCAN's moments in the antiferromagnetic metals that we tested were about right where the measured ones are large, but 1 to 2 μB too high where those are about 2 μB or less. Plain r²SCAN also gives moments, small or large, to many metals that have no magnetic order."], "caution": "Some of these results are doubtful; see the notes after them.", "values": {"magnetic_order": "antiferromagnetic", "kind_of_order_is_decided_in_this_method": true, "net_moment_μB_per_formula_unit": 0.0, "site_moments_μB": {"Co": [1.71, -1.71]}, "with_spin_orbit": {"sizes_of_spin_moments_μB": {"Co": 1.7}}, "without_it_on_the_same_k_points": {"sizes_of_spin_moments_μB": {"Co": 1.71}}, "list_of_orders": [{"order": "the ground state's order (spins opposed in none of the Co–Co pairs at 2.77 Å, all at 3.85 Å and none at 4.16 Å)", "energy_meV_per_magnetic_atom": -32}, {"order": "spins opposed in none of the Co–Co pairs at 2.77 Å, none at 3.85 Å and all at 4.16 Å", "energy_meV_per_magnetic_atom": -14.8}, {"order": "spins opposed in none of the Co–Co pairs at 2.77 Å, all at 3.85 Å and all at 4.16 Å", "energy_meV_per_magnetic_atom": -11.3}, {"order": "spins opposed in all of the Co–Co pairs at 2.77 Å, half at 3.85 Å and half at 4.16 Å", "energy_meV_per_magnetic_atom": -6.4}, {"order": "parallel spins", "energy_meV_per_magnetic_atom": 0}]}, "structure": {"cell": {"a": 7.477, "b": 7.57, "c": 7.973}, "sites": [["Pt", "8f", 0.25, 0.25, 0.25], ["Pt", "8g", 0.1943, 0, 0], ["Co", "8h", 0, 0.3076, 0], ["Ge", "8i", 0, 0, 0.2589]], "relaxed_in": "r²SCAN", "starting_structure": "a calculated one from the Alexandria database"}, "ground_state": {"method": "r²SCAN", "program": "dft", "energy_above_hull_meV_per_atom": 90}, "notes_on_the_results": {"notes": ["By their coarse meshes of k-points, the list's energies can be several meV off.", "Spins are parallel out to 2.91 Å, and opposed in all of the Co–Co pairs at 3.84 Å and in none at 4.08 Å. The spins form alternating (100) layers, 3.7 Å apart.", "This is the lowest state found from 11 collinear starts. The list's distances and energies, per Co, are from rougher runs with fewer k-points, on the structure relaxed from parallel spins. With the two compared states relaxed and with the full k-points, this state lies 49 meV per Co below parallel spins. The list leaves out further states, from −2.2 up."]}}